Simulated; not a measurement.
{"formula": "MnNi2CuN", "space_group": "P4/mmm", "property": "magnetic ground state among collinear orders", "method": {"name": "r²SCAN", "program": "dft", "known_error": "On metals of V to Ni other than oxides and halides in our tests, it told rightly whether a magnet has a net moment or is an antiferromagnet in 82 of 96, made strong magnets' net moments 14% too large on average, and gave moments to 13 of 22 that have no magnetic order. Its competing phases and elements may have used any of our builds. Put on one zero, their energies agreed within 0.13 meV per atom in nine of ten, but about one magnetic run in fifty ended in another state."}, "notes": ["The moments are spins alone, and a site's is that within a sphere whose radius is about 0.4 of its atom's shortest bond.", "Plain r²SCAN's moments in the antiferromagnetic metals that we tested were about right where the measured ones are large, but 1 to 2 μB too high where those are about 2 μB or less. Plain r²SCAN also gives moments, small or large, to many metals that have no magnetic order."], "caution": "Some of these results are doubtful; see the notes after them.", "values": {"magnetic_order": "antiferromagnetic", "kind_of_order_is_decided_in_this_method": true, "net_moment_μB_per_formula_unit": 0.0, "site_moments_μB": {"Mn": [3.07, -3.07], "N": [0.09, -0.09]}, "list_of_orders": [{"order": "the ground state's order (spins opposed in all of the Mn–Mn pairs at 3.74 Å and none at 3.86 Å)", "energy_meV_per_magnetic_atom": -74}, {"order": "spins opposed in 3/4 of the Mn–Mn pairs at 3.74 Å and none at 3.86 Å", "energy_meV_per_magnetic_atom": -57}, {"order": "spins opposed in half of the Mn–Mn pairs at 3.74 Å and none at 3.86 Å", "energy_meV_per_magnetic_atom": -48}, {"order": "spins opposed in half of the Mn–Mn pairs at 3.74 Å and all at 3.86 Å", "energy_meV_per_magnetic_atom": -6.1}, {"order": "parallel spins", "energy_meV_per_magnetic_atom": 0}]}, "structure": {"cell": {"a": 3.747, "c": 3.819}, "sites": [["Mn", "1a", 0, 0, 0], ["Ni", "2e", 0, 0.5, 0.5], ["Cu", "1c", 0.5, 0.5, 0], ["N", "1b", 0, 0, 0.5]], "relaxed_in": "r²SCAN", "starting_structure": "a calculated one from the Alexandria database"}, "ground_state": {"method": "r²SCAN", "program": "dft", "energy_above_hull_meV_per_atom": 56}, "notes_on_the_results": {"notes": ["By their coarse meshes of k-points, the list's energies can be several meV off.", "Spins are opposed in all of the Mn–Mn pairs at 3.75 Å and in none at 3.82 Å. The spins form alternating (110) layers, 2.6 Å apart. The pairs that N bridges at over 140° are Mn–N–Mn at 3.82 Å (180°), all parallel.", "This is the lowest state found from seven collinear starts. The list's distances and energies, per Mn, are from rougher runs with fewer k-points, on the structure relaxed from parallel spins. With the two compared states relaxed and with the full k-points, this state lies 82 meV per Mn below parallel spins. The list leaves out further states, from +5.3 up."]}}